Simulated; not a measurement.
{"formula": "Nb3Se5Cl7", "space_group": "P2_1/m", "property": "relaxed structure and ground state", "method": {"name": "vdW-DF2", "program": "VASP 6.6.1", "in_general": "The crystal is relaxed with density functional theory in VASP, a plane-wave PAW code, using vdW-DF2, a nonlocal van der Waals functional, with spin. DFT starts from a learned potential's guess (PET-MAD or PET-OMat) where that lies near the starting structure, and from the starting structure too where the guess goes far. A few collinear magnetic orders are tried wherever a moment survives, and the relaxation keeps the starting symmetry unless such an order lowers it. All this is at 0 K, for perfectly ordered crystals, without zero-point energy, spin–orbit coupling or a Hubbard U. VASP gives the energies, forces and stresses, and our own optimiser moves the atoms and the cell, with the stress corrected for the finite cutoff."}, "structure": {"cell": {"a": 7.987, "b": 13.104, "c": 8.266, "beta": 106.31}, "sites": [["Nb", "2e", 0.0933, 0.25, 0.0189], ["Nb", "4f", 0.4764, 0.1092, 0.4407], ["Se", "2e", 0.0653, 0.25, 0.7326], ["Se", "4f", 0.2162, 0.5293, 0.3798], ["Se", "4f", 0.3233, 0.0259, 0.6645], ["Cl", "2e", 0.2169, 0.25, 0.3783], ["Cl", "2e", 0.5571, 0.25, 0.6847], ["Cl", "2e", 0.6655, 0.25, 0.3455], ["Cl", "4f", 0.102, 0.6185, 0.954], ["Cl", "4f", 0.3451, 0.1176, 0.0952]], "relaxed_in": "vdW-DF2", "starting_structure": "a measured one from the Crystallography Open Database", "before_relaxation": {"space_group": "P2_1/m", "cell": {"a": 7.599, "b": 12.675, "c": 8.051, "beta": 106.27}, "sites": [["Nb", "2e", 0.0939, 0.25, 0.0223], ["Nb", "4f", 0.4767, 0.11, 0.4392], ["Se", "2e", 0.0697, 0.25, 0.7369], ["Se", "4f", 0.213, 0.5303, 0.3756], ["Se", "4f", 0.315, 0.0265, 0.657], ["Cl", "2e", 0.2108, 0.25, 0.375], ["Cl", "2e", 0.5545, 0.25, 0.6819], ["Cl", "2e", 0.6762, 0.25, 0.3532], ["Cl", "4f", 0.1094, 0.6164, 0.9596], ["Cl", "4f", 0.354, 0.1182, 0.0983]]}}, "values": {"volume_Å3_per_atom": 27.68, "density_g_per_cm3": 3.69, "formation_energy_eV_per_atom": -1.153, "band_gap_eV": 0.99, "least_direct_gap_eV": 1.01, "magnetic_order": "none"}, "measured": ["Measured at an unlisted temperature: a = 7.599 Å, b = 12.675 Å, c = 8.051 Å and β = 106.27° (Rijnsdorp and Jellinek, Journal of Solid State Chemistry 28, 149, 1979; COD 1525157). The relaxed volume is 11.5% larger. In the measured cell, the relaxed fractional coordinates put every atom within 0.09 Å of its measured place."], "notes_on_the_results": {"notes": ["Relaxed Nb₃Se₅Cl₇: space group P2_1/m, 30 atoms in the primitive cell, 27.68 Å³ per atom, 3.69 g/cm³", "Neighbours: Nb1 has 1 Se at 2.31 Å and 5 Cl (2 at 2.38, 2 at 2.60 and 1 at 2.85 Å) [NbSeCl₅ octahedron, uneven bonds, angles 74 to 103°]. Nb2 has 4 Cl at 2.64 to 2.75 Å, 4 Se (1 at 2.69, 2 at 2.70 and 1 at 2.72 Å) and 1 Nb at 3.01 Å. Se1 has 1 Nb at 2.31 Å. Se2 and Se3 have 1 Se at 2.38 Å and 2 Nb at 2.69 to 2.72 Å. Cl1 has 3 Nb (2 at 2.71 and 1 at 2.85 Å). Cl2, Cl3 and Cl5 have 2 Nb at 2.60 to 2.75 Å (87 to 109° apart). Cl4 has 1 Nb at 2.38 Å.", "The strongest bonds, judged by their lengths, form chains, and the shortest contact between those is Se–Cl at 3.47 Å.", "DFT ends in this structure both from the starting structure and from a learned potential's guess.", "Formation energy: −1.153 eV per atom, from bcc Nb (space group Im-3m), trigonal Se (space group P3_121) and Cl₂ molecules.", "Magnetism: no moments. No lower state came from starting with parallel or opposed spins.", "Band gap (vdW-DF2): 0.99 eV, indirect, from the zone-boundary point k = (0.5, 0, −0.5) to the zone-boundary point k = (0, 0, 0.5). The least direct gap is 1.01 eV, at the zone-boundary point k = (0.5, 0, −0.5). Here k is in the reciprocal axes of the conventional cell."]}, "run_times": {"this_calculation": ["VASP, vdW-DF2 single point, 4 runs (30 atoms, 8 k-points, light settings): from 96 s to 4.0 min (spin-polarised) on 32 vCPUs, summing to 12 min.", "The learned potential PET-OMat, finite-difference Hessian to precondition DFT's relaxation, 3 runs (30 atoms): 10 to 12 s each on 4 vCPUs (Intel Xeon), summing to 34 s.", "VASP, vdW-DF2 relaxation, 3 runs (30 atoms): from 9.6 min (6 k-points, 6 steps) to 20 min (8 k-points, 9 steps) on 32 vCPUs, summing to 43 min.", "VASP, vdW-DF2 single point with band energies (30 atoms, 12 k-points, bands at 155 k-points): 21 min on 32 vCPUs (AMD EPYC).", "Together these used 40 vCPU-hours."]}}